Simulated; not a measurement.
{"formula": "InS", "space_group": "R-3m", "property": "Raman spectrum", "method": {"name": "harmonic modes at Γ, from force constants by displacements in r²SCAN+rVV10, and Born charges and Raman tensors by perturbation theory in r²SCAN, with Placzek's formula for a powder's areas at 532 nm and 300 K, off resonance", "program": "The DFT code, with our own scripts for the modes, their symmetries and their areas", "known_error": "In our tests on 40 insulators, half of 110 measured Raman lines were met within 1.4%, and nine in ten within 7%; the line of largest area was the one that is measured strongest in 8 of 10 crystals (whose spectra we took from memory), and no efficiency was set against a measured one."}, "notes": ["Strongest means of largest area. Widths aren't calculated, and a narrow line may stand taller.", "Only a few kinds of bond are examined in naming a mode's motion, so it may also stretch others.", "The remaining notes are on the crystal's structure and ground state.", "The gap in r²SCAN+rVV10 is typically 20 to 30% too narrow, by our tests."], "caution": "Some of these results are doubtful; see the notes after them.", "structure": {"cell": {"a": 3.875, "c": 24.407}, "sites": [["In", "6c", 0, 0, 0.0572], ["S", "6c", 0, 0, 0.2284]], "relaxed_in": "r²SCAN+rVV10", "starting_structure": "a guess, made by putting other elements into another crystal's structure, and relaxing or resizing it with learned potentials"}, "values": {"lines_allowed_by_symmetry": 4, "strongest_line_cm-1": 144, "strongest_line_percent_of_area": 66, "strongest_line_efficiency_1e-9_per_cm_per_sr": 4500, "total_efficiency_1e-9_per_cm_per_sr": 6800, "lines": [{"frequency_cm-1": 48, "symmetry": "Eg", "area_percent_of_strongest": null, "kinetic_energy_and_motion": "In 82%, S 18%"}, {"frequency_cm-1": 144, "symmetry": "A1g", "area_percent_of_strongest": 100, "kinetic_energy_and_motion": "In 70%, S 30%"}, {"frequency_cm-1": 256, "symmetry": "Eg", "area_percent_of_strongest": 7, "kinetic_energy_and_motion": "S 82%, In 18%; stretches In–S"}, {"frequency_cm-1": 296, "symmetry": "A1g", "area_percent_of_strongest": 45, "kinetic_energy_and_motion": "S 70%, In 30%"}], "optical_modes_by_where_symmetry_allows_them": {"Raman": "2A1g + 2Eg", "infrared": "A2u + Eu"}, "mean_electronic_permittivity": 6.17}, "ground_state": {"method": "r²SCAN+rVV10", "program": "dft", "energy_above_hull_meV_per_atom": 18, "magnetic_order": "none"}, "notes_on_the_results": {"notes": ["Its lines under 50 cm⁻¹ aren't counted among the strongest, in the shares or in the efficiencies. They lie close to the laser's own line, and their areas go nearly as the inverse square of an unsure frequency. As calculated, and in percent of the strongest line above 50 cm⁻¹, the area is 36 at 48 cm⁻¹.", "In the vibration at 144 cm⁻¹, with the largest move of an atom taken as 0.1 Å, the first-order changes of length include +0.16 Å for In–In (2.79 Å long).", "With a least direct gap of only 1.15 eV in r²SCAN+rVV10, the Raman strengths are rough, and in our test a gap of 1.2 eV gave ZnO the wrong strongest line. They grow fast as a gap narrows, so any error in the gap shows in them, and a laser of 2.33 eV that is near the real gap, or above it, gives other strengths, by resonance.", "A separate calculation of its harmonic spectrum, by frozen waves, found no imaginary mode at its own wavevectors.", "The remaining notes are on the crystal's structure and ground state.", "The crystal lies 18 meV per atom above another structure of this formula, a measured one (COD 1540925) in space group Pnnm."]}, "run_times": {"this_property": ["r²SCAN+rVV10 finite-difference Γ-point phonons with their ground state (4 atoms, 256 k-points): 11 s on 16 vCPUs (AMD EPYC).", "r²SCAN DFPT permittivity and Born charges with their ground state (4 atoms, 256 k-points, 1,372-point k-mesh for the density and further k-points of its own for the field's response): 85 s on 4 vCPUs (AMD EPYC).", "r²SCAN DFPT Raman tensors and χ⁽²⁾ with their ground state (4 atoms, 6×6×6 k-mesh, 16×16×16 k-mesh for the density and further k-points of its own for the field's response): 5.4 min on 16 vCPUs (Intel Xeon).", "Together these used 95 vCPU-minutes."]}}